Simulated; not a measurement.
{"formula": "BaTa2O3(PO4)2", "space_group": "R-3m", "property": "band gap under pressure", "method": {"name": "r²SCAN, from cells of slightly less and more volume with the shape and atoms relaxed, at 0 K", "program": "dft", "known_error": "In our tests of r²SCAN on nine mostly stiff crystals without moments, the gap's dE/d ln V was on average 1.0 eV from the measured one and its dE/dP 7 meV per GPa, though a soft crystal's error per GPa can be many times that."}, "notes": ["The slopes leave out spin–orbit coupling, which can change them.", "The remaining notes are on the crystal's structure and ground state.", "In a wide-gap oxide of Ti, V, Nb, Ta, Mo or W, the gap in r²SCAN is typically 0 to 15% below the measured edge of absorption, by our tests."], "caution": "Some of these results are doubtful; see the notes after them.", "values": {"gap_slope_with_pressure_meV_per_GPa": 7.3, "gap_slope_with_log_volume_eV": -0.59, "least_direct_gap_slope_with_log_volume_eV": -0.59, "hydrostatic_bulk_modulus_GPa": 80.8}, "structure": {"cell": {"a": 5.29, "c": 29.153}, "sites": [["Ba", "3a", 0, 0, 0], ["Ta", "6c", 0, 0, 0.1292], ["P", "6c", 0, 0, 0.3997], ["O", "6c", 0, 0, 0.3481], ["O", "9d", 0.5, 0, 0.5], ["O", "18h", 0.1588, 0.8412, 0.5819]], "relaxed_in": "r²SCAN", "starting_structure": "a calculated one, made by putting other elements into a structure from the Materials Project or the Crystallography Open Database and relaxing it with the learned potential PET-OMat"}, "ground_state": {"method": "r²SCAN", "program": "dft", "energy_above_hull_meV_per_atom": 0, "band_gap_eV": 3.29, "band_gap_with_spin_orbit_eV": 3.19, "magnetic_order": "none"}, "notes_on_the_results": {"notes": ["With 2% less and more volume (steps of 0.02 in ln V), and the shape and atoms relaxed, the pressure changes by +1.73 and −1.50 GPa, which is a bulk modulus of 80.8 GPa. Each 1% of volume changes a by 0.18% and c by 0.64%.", "The r²SCAN gap changes by +14 meV when squeezed and by −10 meV when stretched, so dE/d ln V is −0.59 eV and dE/dP is 7.3 meV per GPa.", "The gap stays direct, so the least direct gap has nearly the same slope.", "A slope of under 1 eV in the volume is within the method's error, so even its sign is unsure."]}, "run_times": {"this_property": ["r²SCAN relaxation in a fixed cell, 5 runs (16 atoms, 196 k-points): from 8 s (3 steps) to 13 s (5 steps) on 16 vCPUs (AMD EPYC), summing to 52 s.", "r²SCAN single point with band energies, 3 runs (16 atoms, 49 k-points, bands at 25 k-points): 11 to 13 s each on 4 vCPUs (AMD EPYC), summing to 36 s.", "Together these used 16 vCPU-minutes."]}}